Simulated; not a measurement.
{"formula": "Sc2Mn2Sn2C", "space_group": "C2/m", "property": "Bader charges", "method": {"name": "r²SCAN, with Bader's analysis of the density", "program": "our DFT code", "known_error": "In our tests on over 100 crystals, our DFT code's and VASP's mean charges of an element differed by 0.01 e in the median, and by about 0.3 e at most, in perchlorates, where our DFT code's match a calculation with all the electrons."}, "notes": ["A Bader charge is not an oxidation state: in a salt it's usually smaller, and in an alloy it also counts how the atoms share the space.", "Our own script averages the atoms' charges, and gives any maximum of the density on a bond between two like atoms of a non-metal or metalloid to those atoms.", "Electrons between the atoms, as in an electride, count as an atom's unless the density has a maximum there.", "The values leave out spin–orbit coupling.", "The remaining notes are on the crystal's structure and ground state.", "r²SCAN can give a metal moments that are too large, or that the real one lacks, and can choose the wrong order."], "values": {"mean_charges_e": {"Sc": 1.58, "Mn": 0.29, "Sn": -0.88, "C": -1.98}, "mean_basin_volumes_Å3": {"Sc": 11.4, "Mn": 14.2, "Sn": 29.5, "C": 14.6}}, "structure": {"cell": {"a": 11.48, "b": 3.342, "c": 7.379, "beta": 118.06}, "sites": [["Sc", "4i", 0.4606, 0, 0.7633], ["Mn", "4i", 0.1816, 0, 0.0504], ["Sn", "4i", 0.1545, 0, 0.6403], ["C", "2a", 0, 0, 0]], "relaxed_in": "r²SCAN", "starting_structure": "a calculated one from the Alexandria database"}, "ground_state": {"method": "r²SCAN", "program": "our DFT code", "energy_above_hull_meV_per_atom": 38, "magnetic_order": "antiferromagnetic"}, "run_times": {"this_property": ["Our DFT code, r²SCAN single point with Bader charges (14 atoms, 432 k-points, spin-polarised): 74 s on 16 vCPUs (AMD EPYC)."]}}